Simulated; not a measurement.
{"fragment": "SiH3", "formula": "SiH3", "face": "Ir(100)", "about": "Part of a network of reactions for the thermal atomic layer deposition of Ir on itself. The slab was cut from the crystal at rev-vdW-DF2's lattice (a = 3.859 Å), and is 7.7 Å thick, with its lowest 60% of atoms held. In rev-vdW-DF2 its surface energy is 22% above that of the lowest face that was tried, (111). In rev-vdW-DF2's tests of this slab with Cl, CO and an adatom, a finer k-mesh than the energies' moved an energy of adsorption by up to 0.009 eV (0.5%), a wider cell (where the site was the same) by 0.02 eV (0.9%), and more held layers by 0.06 eV (3.3%), where the percentages are of those energies' mean size. This face is as it was cut. A real clean Ir(100) takes on a denser, nearly hexagonal top layer, which many adsorbates undo, and which wasn't calculated.", "method": "Plane-wave PAW DFT. rev-vdW-DF2 made the structures and vibrations, from starts that learned potentials proposed, and r²SCAN+rVV10, optB88-vdW and RPBE are single points on those structures. optB88-vdW is close kin to rev-vdW-DF2, so their agreement shows little, and RPBE has no dispersion, so it binds large fragments too weakly. A star marks what is adsorbed. Each fragment is alone in its cell on a clean face, where a film that grows is crowded and rough. Energies are electronic, with no zero-point energy unless they say so. The slab is Ir80, with its lowest 48 atoms held, in a cell of 1.19 nm² by 25 Å, with a dipole correction. Its k-mesh is 2×2 shifted for structures and 3×3 shifted for energies, which are extrapolated from a Gaussian smearing of 0.2 eV. Each energy had a search for lower electronic states. rev-vdW-DF2's also tested for a magnet, and the other methods have spin only where it found one. Free molecules and solids were relaxed in rev-vdW-DF2 too, in cells and meshes of their own, and each method has one cutoff for them and the slab. Atoms count as bonded within 1.22 times the sum of their covalent radii plus 0.1 Å, and hollows of different stacking aren't told apart. Wavenumbers are with the slab held still, so by the reduced mass the stretch of a bond to one of its atoms is too low, by up to about half where that atom is much the lighter.", "search": "The learned potential PET-MAD relaxed 32 starts, which were made by docking it at random sites. Another learned potential relaxed 96 more starts. DFT relaxed 2 of the proposed structures.", "known_errors": ["Against 9 binding energies of H, O and small molecules on Ru, Rh and Ir, derived from measurements, the mean absolute error was 0.33 eV (29% of the mean size) in rev-vdW-DF2, 0.49 (43%) in r²SCAN+rVV10, 0.33 (29%) in optB88-vdW and 0.29 (25%) in RPBE. In rev-vdW-DF2, all of them were too strong. RPBE's error is mostly that of NH₃ and two alkanes, which it binds too weakly or not at all. In rev-vdW-DF2, 7 differences between them of over 0.2 eV (0.61 on average) were 25% off, and 100% had the right sign. So rev-vdW-DF2 missed our pass mark (0.2 eV and 25%, with differences under 50% off and 85% right in sign). Trends between faces are barely tested. No measured case had a halogen, a precursor or a large ligand, or was on Mo or a compound.", "A random 75 early fragments were searched again, about three times as hard and from another seed. In rev-vdW-DF2 that found a state over 0.1 eV lower (3% of a mean formation energy) in 6 of them, by at most 0.8 eV. The larger ones among them had had about 50 to 65 starts on PET-MAD, where later ones have 112."], "first_starts_that_became_something_else_on_PET-MAD": {"SiH* + 2 H*": 18, "3 H* + Si*": 9, "SiH2* + H*": 5}, "outcome": "No minimum was found in which it stays whole. In rev-vdW-DF2 the lowest of its starts relaxed to SiH* + 2 H*.", "run_times": ["a search for a fragment's poses with the learned potential PET-MAD (84 atoms): 122 s on 16 vCPUs (AMD EPYC).", "relaxations with a learned potential, and not DFT (84 atoms): 23 s on one shared H100.", "rev-vdW-DF2 relaxation of a slab, 3 runs (80 to 84 atoms): 58 to 345 s each on 16 vCPUs (AMD EPYC, Intel Xeon).", "rev-vdW-DF2 single point on a slab, with a search for lower electronic states, 2 runs (80 atoms): 29 to 641 s each on 16 vCPUs (AMD EPYC).", "r²SCAN+rVV10 single point on a slab, with a search for lower electronic states (80 atoms): 193 s on 16 vCPUs (AMD EPYC).", "optB88-vdW single point on a slab, with a search for lower electronic states (80 atoms): 49 s on 16 vCPUs (AMD EPYC).", "RPBE single point on a slab, with a search for lower electronic states (80 atoms): 56 s on 16 vCPUs (AMD EPYC)."]}